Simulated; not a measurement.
{"step": "CH3NCH2* + O* → CH3NCH* + OH*", "face": "Cu(111)", "about": "Part of a network of reactions for the thermal atomic layer deposition of Cu on itself. The slab was cut from the crystal at rev-vdW-DF2's lattice (a = 3.608 Å), and is 6.2 Å thick, with its lowest 50% of atoms held. In rev-vdW-DF2's tests of this slab with Cl, CO and an adatom, a finer k-mesh than the energies' moved an energy of adsorption by up to 0.02 eV (1.4%), a wider cell (where the site was the same) by 0.03 eV (2.2%), and more held layers by 0.04 eV (3.0%), where the percentages are of those energies' mean size.", "method": "Plane-wave PAW DFT in our DFT code. rev-vdW-DF2 made the structures and vibrations, from starts that learned potentials proposed, and r²SCAN+rVV10, optB88-vdW and RPBE are single points on those structures. optB88-vdW is close kin to rev-vdW-DF2, so their agreement shows little, and RPBE has no dispersion, so it binds large fragments too weakly. A star marks what is adsorbed. Each fragment is alone in its cell on a clean face, where a film that grows is crowded and rough. Energies are electronic, with no zero-point energy unless they say so. The slab is Cu64, with its lowest 32 atoms held, in a cell of 0.90 nm² by 22.5 Å, with a dipole correction. Its k-mesh is 2×2 shifted for structures and 4×4 shifted for energies, which are extrapolated from a Gaussian smearing of 0.2 eV. Each energy had a search for lower electronic states. rev-vdW-DF2's also tested for a magnet, and the other methods have spin only where it found one. Wavenumbers are with the slab held still, so by the reduced mass the stretch of a bond to one of its atoms is too low, by up to about half where that atom is much the lighter. Reactants and products are each at their lowest found, and apart, from runs that aren't among those timed here. Atoms count as bonded within 1.22 times the sum of their covalent radii plus 0.1 Å, and hollows of different stacking aren't told apart.", "search": "The learned potential PET-MAD began 18 scans and 40 guesses with the bonds half made, and refined the lowest, which it also tried at 24 other places. Another learned potential climbed from 32 copies of the lowest tops. DFT tried 3 of the lowest paths, and a lower one may exist. Moves between sites and conformers are taken to be faster than the step. One calculator jumped between all these structures, which is the likely cause of any warning on its trajectory's energy.", "known_errors": ["Against 15 barriers of small molecules on Ru, Rh, Ir and NiAl, derived from measurements (three are those of functionals that match molecular beams, one of them RPBE), the mean absolute error was 0.41 eV (46% of the mean size) in rev-vdW-DF2, 0.50 (55%) in r²SCAN+rVV10, 0.35 (39%) in optB88-vdW and 0.16 (18%) in RPBE. On average rev-vdW-DF2 put the 7 from the gas 0.56 eV (77%) too low, the 5 splittings on the surface 0.29 eV (31%) too low and the 3 recombinations 0.28 eV (22%) too high. In rev-vdW-DF2, 29 differences between them of over 0.2 eV (0.87 on average) were 58% off, and 86% had the right sign. So rev-vdW-DF2 missed our pass mark (0.2 eV and 25%, with differences under 50% off and 85% right in sign). RPBE met it. Trends between faces are barely tested. No measured case had a halogen, a precursor or a large ligand, or was on Mo or a silicide.", "A random 162 steps were searched again on PET-MAD alone, about three times as hard and from another seed. In rev-vdW-DF2 its top was over 0.1 eV lower (about 14% of a typical barrier) in 24, and that much higher in 11. Only 10 of the lower ones were converged saddles that lead to the products, and those were at most 0.5 eV lower.", "As a test of the program alone, VASP made r²SCAN+rVV10 single points on the same structures for 1099 steps of smaller fragments without spin. Its barriers differed from our DFT code's by a mean 0.004 eV (0.6% of their mean size), and by at most 0.03."], "outcome": "The top is a saddle that was converged on DFT's forces, with a negative curvature along its mode. DFT relaxations from its two sides gave the structures before and after it. Those could stop at 0.05 eV/Å, so either may be a shelf and no true minimum.", "top_above_the_reactants_eV": {"rev-vdW-DF2": 0.76, "r²SCAN+rVV10": 0.76, "optB88-vdW": 0.83, "RPBE": 0.91, "range": "0.15 eV, 18% of their mean size (0.07 eV without RPBE)"}, "reaction_energy_eV": {"rev-vdW-DF2": -0.19, "r²SCAN+rVV10": -0.34, "optB88-vdW": -0.12, "RPBE": -0.01, "range": "0.33 eV, 200% of their mean size (0.22 eV without RPBE)", "signs": "too near zero to tell"}, "rates": {"about": "By transition-state theory, at kT/h over the highest in free energy of the top and the two sides, with no tunnelling, diffusion or count of equivalent paths. Where two fragments meet, a constant is per site, and is to be multiplied by both coverages. The adsorbate's atoms vibrate harmonically on a rigid slab, with imaginary modes and those under 50 cm⁻¹ raised to that, which understates the entropy of what is loosely bound.", "°C": [200, 300, 400], "forward": {"rev-vdW-DF2_zero_point_change_to_the_top_eV": -0.17, "rev-vdW-DF2_prefactor_over_the_top_at_300_°C_per_s": "1.5e+12", "log10_rate_constant_per_s": {"rev-vdW-DF2": [5.9, 7.0, 7.8], "r²SCAN+rVV10": [5.9, 7.0, 7.8], "optB88-vdW": [5.2, 6.4, 7.3], "RPBE": [4.2, 5.7, 6.7], "range": [1.7, 1.3, 1.1], "range_without_RPBE": [0.7, 0.6, 0.5]}}, "backward": {"rev-vdW-DF2_zero_point_change_to_the_top_eV": -0.12, "rev-vdW-DF2_prefactor_over_the_top_at_300_°C_per_s": "1.9e+12", "log10_rate_constant_per_s": {"rev-vdW-DF2": [3.3, 4.9, 6.0], "r²SCAN+rVV10": [1.8, 3.7, 4.9], "optB88-vdW": [3.5, 5.0, 6.1], "RPBE": [3.7, 5.2, 6.2], "range": [1.9, 1.5, 1.3], "range_without_RPBE": [1.7, 1.3, 1.2]}}}, "in_rev-vdW-DF2": {"apart": {"CH3NCH2*": "N to 1 Cu", "O*": "O to 3 Cu", "CH3NCH*": "C to 2 Cu; N to 1 Cu", "OH*": "O to 3 Cu"}, "along_the_path": {"before": {"eV_against_the_top_on_the_structures_mesh": -0.85, "parting_C1–H2_Å": 1.1, "forming_H2–O9_Å": 2.2, "bonded": "N to 1 Cu; O to 3 Cu"}, "top": {"eV_against_the_top_on_the_structures_mesh": 0.0, "parting_C1–H2_Å": 1.38, "forming_H2–O9_Å": 1.25, "bonded": "C to 1 Cu; N to 1 Cu; O to 3 Cu"}, "after": {"eV_against_the_top_on_the_structures_mesh": -0.89, "parting_C1–H2_Å": 4.17, "forming_H2–O9_Å": 0.97, "bonded": "C to 2 Cu; N to 1 Cu; O to 3 Cu"}}, "at_the_top": {"bonds_to_the_slab_Å": {"C1–Cu(s)": [2.15], "N4–Cu(s)": [2.0], "O9–Cu(s)": [1.94, 1.95, 2.12]}, "own_bonds_Å": {"C1–H2": 1.38, "C1–H3": 1.11, "C1–N4": 1.31, "N4–C5": 1.46, "C5–H6": 1.1, "C5–H7": 1.1, "C5–H8": 1.1, "H2–O9": 1.25}, "bader_charge_e": -1.0, "bader_charges_e": {"C1": 0.32, "H2": 0.41, "H3": 0.02, "N4": -1.11, "C5": 0.31, "H6": 0.03, "H7": 0.03, "H8": 0.01, "O9": -1.03}, "work_function_eV": {"clean": 5.02, "with_it": 4.38}, "d_band_centre_of_the_bonded_atoms_when_clean_eV": -2.44, "largest_move_of_a_slab_atom_Å": 0.16, "wavenumbers_cm-1": "1328i 75 123 132 180 209 272 294 338 402 447 619 814 929 1083 1090 1116 1200 1310 1365 1409 1427 1496 2876 2909 2976 2998", "structure_Å": "C1 0.00 0.00 2.12; H2 -0.87 0.97 1.67; H3 0.53 0.27 3.05; N4 -0.37 -1.25 2.00; C5 -0.11 -2.21 3.07; H6 0.57 -3.00 2.70; H7 -1.06 -2.71 3.34; H8 0.32 -1.73 3.95; O9 -1.78 1.72 1.26; Cu(s) 0.58 0.47 0.10; Cu(s) -0.79 -1.83 0.14; Cu(s) -2.16 0.36 -0.08; Cu(s) -3.32 2.64 0.13; Cu(s) -0.70 2.74 0.00"}}, "notes_on_the_results": {"doubts": ["The minimum just before the top, with the reactants side by side, lies 0.12 eV below them apart, so the barrier from there is that much higher."]}, "run_times": ["a search for a fragment's poses with the learned potential PET-MAD (72 atoms): 488 s on 16 vCPUs (AMD EPYC).", "a search for a step's saddles with the learned potential PET-MAD (73 atoms): 944 s on 16 vCPUs (AMD EPYC).", "rev-vdW-DF2 search for a saddle and its ends in our DFT code, with the learned potential PET-MAD choosing the steps (73 atoms): 1,340 s on 16 vCPUs (Intel Xeon).", "rev-vdW-DF2 relaxation of a slab in our DFT code (64 atoms): 33 s on 16 vCPUs (AMD EPYC).", "rev-vdW-DF2 single point on a slab in our DFT code, with a search for lower electronic states, 3 runs (64 to 73 atoms): 61 to 383 s each on 16 vCPUs (AMD EPYC, Intel Xeon).", "r²SCAN+rVV10 single point on a slab in our DFT code, with a search for lower electronic states, 2 runs (64 to 73 atoms): 156 to 643 s each on 16 vCPUs (AMD EPYC, Intel Xeon).", "optB88-vdW single point on a slab in our DFT code, with a search for lower electronic states, 2 runs (64 to 73 atoms): 51 to 58 s each on 16 vCPUs (AMD EPYC).", "RPBE single point on a slab in our DFT code, with a search for lower electronic states, 2 runs (64 to 73 atoms): 42 to 87 s each on 16 vCPUs (AMD EPYC, Intel Xeon).", "searches for saddles and their ends with a learned potential, and not DFT (73 atoms): 19 s on one shared H100.", "rev-vdW-DF2 force constants of an adsorbate by finite differences in our DFT code, 2 runs (73 atoms): 352 to 807 s each on 16 vCPUs (AMD EPYC, Intel Xeon)."]}